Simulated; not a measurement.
{"material": "amorphous SiO₂/largely crystalline HfO₂ with an oxide layer of 50% Dy and 50% Nd", "family": "dipole layers between amorphous silica and largely crystalline hafnia", "design": {"dopant": "Dy", "codopant": "Nd", "share": 50}, "added_cations_1e14_per_cm2": {"Dy": 3.63, "Nd": 3.63}, "method": "Learned potentials made this structure. NEP89 quenched the two films, and PET-MAD relaxed them, and then, with every mass set to 25 u, melted the middle of the stack at 5000 K, held it at 3200 K for 4.5 ps, cooled it to 1400 K in 9 ps and then to 100 K, and relaxed it. r²SCAN in our DFT code at 500 eV (PAW, Γ point, dipole correction) then relaxed it for up to 12 steps, towards 0.12 eV/Å. Atoms tagged 0 stayed where the potentials put them, and those tagged 2 moved as one body. The undoped stacks' and crystalline oxides' values were calculated beforehand in our DFT code, with the same PAW files. A threshold shift is the vacuum step of a blank, which is the same stack with a layer of HfO₂, less this stack's. The learned potential is poor for open 4f shells, so it melted Y in place of Dy, and only the DFT relaxation tells the two apart. There Dy is trivalent, with its 4f electrons held in the core, so their levels are left out of the gap. The learned potential is poor for open 4f shells, so it melted La in place of Nd, and only the DFT relaxation tells the two apart. There Nd is trivalent, with its 4f electrons held in the core, so their levels are left out of the gap.", "check_against_measurements": "This method missed its check: for six elements, differences between mean shifts were 0.32 V off, where 0.25 was allowed and predicting no change gives 0.44. That supports a large change's direction, and not its size. The other quantities are unchecked. Measured with Dy alone, in other stacks: about −0.25 V from a 1 nm cap, of which an unknown share reached the interface (Van Elshocht et al., Journal of Vacuum Science and Technology B 27, 209, 2009). No measured shift was compared for Nd.", "limits": "There is no silicon channel, gate metal or fixed charge, and the layer was put at the interface by hand. The potentials have no explicit long-range electrostatics. PET-MAD's energies favour large dipoles more than r²SCAN's do, so it probably exaggerates differences between layers. The slab's free faces can set its gap. The melt's height is fixed by an assumed volume for each oxide, which the added thickness mostly repeats.", "note": "This is one small glass. Its step scatters from glass to glass by 0.6 to 1.2 V, depending on the layer, so only the mean of many is a prediction. A state's shares are as our DFT code divides it among the atoms, and another division would give other shares.", "caution": "Some of these results are doubtful; see the notes after them.", "zero_of_the_shifts": "The blank only adds HfO₂ to HfO₂, which should shift nothing, yet its vacuum step lies 0.26 ± 0.05 V from that of the stack with no layer, for an unknown cause. So the zero of these shifts is unsure by about that much, and those from the blank were mostly more negative than the measured ones.", "threshold_shift_of_all_cells_V": {"mean": -0.592, "standard_error": 0.069, "cells": 128, "mean_from_the_stack_with_no_layer": -0.327}, "r2SCAN": {"vacuum_step_hafnia_less_silica_eV": -2.051, "slab_gap_eV": 3.611, "highest_filled_state_shares": {"O": 0.95, "Si": 0.03, "Hf": 0.0, "Dy": 0.01, "Nd": 0.0}, "lowest_empty_state_shares": {"O": 0.4, "Si": 0.0, "Hf": 0.59, "Dy": 0.0, "Nd": 0.0}, "threshold_shift_V": 0.628, "largest_force_left_eV_per_angstrom": 0.222, "dopants": {"Dy": {"effective_coordination_number": 4.66, "oxygen_bond_angstrom": 2.218, "share_of_its_oxygens_on_Si": 0.68, "share_of_its_oxygens_on_Hf": 0.21}, "Nd": {"effective_coordination_number": 5.04, "oxygen_bond_angstrom": 2.386, "share_of_its_oxygens_on_Si": 0.45, "share_of_its_oxygens_on_Hf": 0.45}}, "Si_O_Si_bridges": 42, "oxygens_on_one_Si": 13, "O_O_bonds": 0}, "structure_from_the_learned_potentials": {"cell_angstrom": [10.5, 10.5, 29.0], "elements": "O O Si O O O O O O Si Si O Si Si Si O O O Si O O O Si O O O Si Si O O Si O O O Si O Si O O Si O O O O O Si O Si O Si Si O O Si Si Si O O O O O Si O O O O Si Si O O O O Hf Hf O Hf O O Hf O Hf O O Hf Hf O Hf O Hf O O O O O O Hf O O O O O Hf O Hf O O Hf Hf O O Hf O O O O O O O O O Hf O O O O Hf O O Hf Hf Hf O O Hf O Hf Hf O O O O O Hf O O O O Dy O Dy Nd Nd O O O O O Dy Nd O Nd O Dy O", "tags": "10000100011111010100010000011110100100011101110110011100100100010010101011121212111122212122221111112211112121212221212212112212111122222222112211111111111111111111", "positions_angstrom": [[6.494, 2.173, 11.344], [2.27, 1.735, 8.2], [4.449, 5.534, 6.002], [8.019, 7.15, 5.009], [8.524, 3.012, 6.234], [1.492, 2.572, 12.455], [5.318, 6.712, 5.261], [0.569, 9.319, 8.449], [6.514, 10.289, 7.5], [2.886, 0.776, 9.374], [2.84, 7.104, 11.89], [5.742, 8.701, 9.491], [0.813, 1.478, 11.543], [0.47, 9.101, 12.94], [6.81, 8.898, 8.317], [9.62, 8.484, 12.365], [5.598, 1.404, 5.636], [8.32, 9.102, 8.983], [6.651, 0.181, 5.901], [6.735, 7.722, 7.207], [9.37, 0.597, 7.653], [4.343, 1.303, 13.166], [8.494, 4.187, 7.346], [1.124, 5.967, 8.125], [9.398, 8.479, 6.7], [2.342, 7.92, 6.978], [1.857, 1.486, 6.612], [9.748, 3.633, 10.033], [4.196, 1.24, 10.176], [2.2, 6.6, 10.496], [7.302, 5.074, 13.778], [7.057, 4.287, 8.047], [4.482, 3.244, 11.784], [2.818, 5.676, 5.908], [5.484, 4.293, 8.391], [2.653, 3.234, 15.485], [4.62, 2.615, 6.134], [8.17, 0.663, 5.465], [8.886, 5.684, 6.93], [5.577, 8.704, 11.123], [0.668, 4.439, 10.247], [6.984, 8.168, 11.677], [1.88, 10.378, 6.38], [4.246, 7.884, 11.539], [9.995, 2.096, 10.729], [0.878, 5.99, 9.734], [4.791, 5.529, 7.597], [5.968, 3.774, 11.325], [1.739, 0.673, 10.498], [1.972, 9.331, 7.613], [1.638, 6.504, 6.658], [8.499, 4.357, 10.7], [7.276, 8.642, 15.089], [6.115, 7.527, 15.232], [9.27, 1.555, 6.33], [6.573, 7.714, 5.587], [10.087, 6.84, 10.064], [0.367, 1.914, 6.053], [4.869, 4.063, 5.402], [5.638, 10.282, 11.687], [4.868, 2.918, 7.736], [9.285, 6.987, 6.048], [3.149, 9.836, 8.605], [6.488, 4.927, 12.324], [9.59, 3.572, 8.374], [6.321, 9.27, 5.115], [4.941, 1.442, 11.64], [9.541, 9.507, 7.956], [1.926, 8.365, 12.59], [3.066, 2.214, 5.814], [5.51, 4.514, 9.959], [0.346, 6.641, 5.656], [4.884, 9.706, 19.836], [6.66, 1.542, 18.418], [10.018, 0.395, 20.265], [3.018, 0.581, 22.454], [6.614, 0.361, 20.305], [8.267, 9.673, 21.975], [6.31, 6.778, 18.618], [6.516, 7.268, 23.988], [8.371, 2.951, 15.972], [9.967, 5.557, 20.353], [6.669, 8.396, 19.737], [2.963, 6.658, 18.349], [10.017, 5.828, 22.465], [3.013, 4.454, 23.938], [8.271, 3.164, 23.561], [1.109, 5.519, 18.354], [4.769, 8.416, 23.559], [4.289, 8.001, 18.989], [1.269, 6.945, 22.172], [4.766, 1.699, 22.168], [4.768, 6.947, 22.17], [3.015, 9.705, 23.922], [3.076, 3.05, 19.613], [8.375, 9.491, 19.796], [9.986, 3.069, 19.997], [1.02, 0.273, 18.17], [0.574, 9.095, 14.575], [4.705, 5.408, 18.33], [10.016, 7.267, 23.988], [3.018, 5.828, 22.465], [9.633, 4.421, 15.991], [1.287, 4.073, 19.807], [8.983, 8.41, 17.998], [6.574, 1.738, 16.443], [6.517, 5.831, 22.462], [1.171, 9.654, 19.849], [10.021, 2.014, 23.981], [4.906, 0.528, 18.322], [8.268, 8.418, 23.56], [8.31, 0.379, 18.297], [8.272, 4.423, 21.982], [1.272, 1.698, 22.163], [1.263, 9.67, 21.974], [8.201, 5.869, 18.498], [6.52, 9.71, 23.931], [1.048, 2.991, 17.95], [4.773, 9.671, 21.976], [10.022, 4.457, 23.939], [10.073, 6.967, 18.857], [3.018, 2.011, 23.988], [6.464, 5.543, 20.362], [9.707, 1.511, 16.326], [4.763, 4.421, 21.982], [4.767, 3.164, 23.563], [8.294, 3.027, 18.092], [6.518, 4.457, 23.933], [4.643, 4.211, 19.941], [8.242, 4.303, 19.808], [10.038, 1.68, 18.434], [9.995, 8.312, 20.33], [8.266, 6.947, 22.17], [10.019, 0.579, 22.455], [6.517, 2.017, 23.984], [1.268, 8.414, 23.559], [6.517, 0.582, 22.456], [3.02, 7.265, 23.991], [10.017, 9.708, 23.93], [8.269, 1.698, 22.168], [5.91, 7.383, 16.833], [1.456, 8.016, 18.726], [1.27, 3.163, 23.561], [1.268, 4.419, 21.98], [6.325, 3.106, 19.661], [2.522, 6.617, 16.402], [6.331, 6.028, 14.679], [1.178, 4.571, 16.302], [8.67, 5.81, 13.469], [8.533, 6.547, 11.48], [5.607, 0.146, 14.705], [9.113, 9.75, 15.807], [2.929, 5.592, 20.282], [0.258, 0.197, 12.451], [7.34, 3.592, 14.403], [3.007, 10.44, 20.289], [7.944, 0.455, 13.987], [3.052, 3.625, 13.332], [2.877, 1.454, 17.157], [2.912, 5.951, 13.019], [8.205, 10.476, 11.903], [4.835, 8.261, 14.54], [2.726, 8.33, 14.997], [3.367, 10.251, 15.779]]}, "structure_after_r2SCAN": {"cell_angstrom": [10.5, 10.5, 29.0], "elements": "O O Si O O O O O O Si Si O Si Si Si O O O Si O O O Si O O O Si Si O O Si O O O Si O Si O O Si O O O O O Si O Si O Si Si O O Si Si Si O O O O O Si O O O O Si Si O O O O Hf Hf O Hf O O Hf O Hf O O Hf Hf O Hf O Hf O O O O O O Hf O O O O O Hf O Hf O O Hf Hf O O Hf O O O O O O O O O Hf O O O O Hf O O Hf Hf Hf O O Hf O Hf Hf O O O O O Hf O O O O Dy O Dy Nd Nd O O O O O Dy Nd O Nd O Dy O", "tags": "10000100011111010100010000011110100100011101110110011100100100010010101011121212111122212122221111112211112121212221212212112212111122222222112211111111111111111111", "positions_angstrom": [[6.436, 2.142, 11.333], [2.27, 1.735, 8.2], [4.449, 5.534, 6.002], [8.019, 7.15, 5.009], [8.524, 3.012, 6.234], [1.387, 2.491, 12.506], [5.318, 6.712, 5.261], [0.569, 9.319, 8.449], [6.514, 10.289, 7.5], [2.862, 0.767, 9.372], [2.771, 7.108, 11.819], [5.711, 8.724, 9.469], [0.738, 1.417, 11.537], [0.334, 9.029, 12.862], [6.81, 8.898, 8.317], [9.434, 8.456, 12.342], [5.598, 1.404, 5.636], [8.317, 9.101, 8.994], [6.651, 0.181, 5.901], [6.735, 7.722, 7.207], [9.37, 0.597, 7.653], [4.161, 1.272, 13.085], [8.494, 4.187, 7.346], [1.124, 5.967, 8.125], [9.398, 8.479, 6.7], [2.342, 7.92, 6.978], [1.857, 1.486, 6.612], [9.773, 3.594, 10.018], [4.188, 1.226, 10.148], [2.264, 6.487, 10.435], [7.183, 4.872, 13.75], [7.057, 4.287, 8.047], [4.428, 3.231, 11.786], [2.818, 5.676, 5.908], [5.484, 4.293, 8.391], [2.419, 2.72, 15.464], [4.62, 2.615, 6.134], [8.17, 0.663, 5.465], [8.886, 5.684, 6.93], [5.521, 8.681, 11.088], [0.718, 4.351, 10.204], [6.921, 8.132, 11.646], [1.88, 10.378, 6.38], [4.168, 7.913, 11.493], [9.966, 2.046, 10.69], [0.897, 5.917, 9.734], [4.791, 5.529, 7.597], [5.901, 3.743, 11.309], [1.735, 0.658, 10.522], [1.972, 9.331, 7.613], [1.638, 6.504, 6.658], [8.553, 4.338, 10.708], [6.96, 8.49, 14.823], [5.894, 7.298, 15.093], [9.27, 1.555, 6.33], [6.573, 7.714, 5.587], [10.132, 6.752, 10.191], [0.367, 1.914, 6.053], [4.869, 4.063, 5.402], [5.578, 10.245, 11.727], [4.868, 2.918, 7.736], [9.285, 6.987, 6.048], [3.149, 9.836, 8.605], [6.49, 4.926, 12.225], [9.59, 3.572, 8.374], [6.321, 9.27, 5.115], [4.887, 1.434, 11.614], [9.541, 9.507, 7.956], [1.765, 8.357, 12.391], [3.066, 2.214, 5.814], [5.464, 4.488, 9.953], [0.346, 6.641, 5.656], [4.402, 9.127, 19.552], [6.206, 0.964, 18.118], [9.522, -0.22, 19.995], [2.525, -0.052, 22.178], [6.136, -0.233, 20.025], [7.774, 9.04, 21.699], [5.852, 6.216, 18.359], [6.023, 6.634, 23.712], [7.918, 2.067, 15.391], [9.497, 4.94, 20.087], [6.191, 7.787, 19.534], [2.494, 6.059, 18.092], [9.524, 5.195, 22.189], [2.52, 3.821, 23.662], [7.778, 2.531, 23.285], [0.618, 4.917, 18.068], [4.276, 7.782, 23.283], [3.813, 7.434, 18.679], [0.776, 6.312, 21.896], [4.273, 1.066, 21.892], [4.275, 6.314, 21.894], [2.522, 9.072, 23.646], [2.629, 2.47, 19.313], [7.886, 8.888, 19.535], [9.507, 2.479, 19.748], [0.591, -0.34, 17.931], [0.4, 8.804, 14.477], [4.27, 4.866, 18.033], [9.523, 6.634, 23.712], [2.525, 5.195, 22.189], [9.342, 3.41, 15.409], [0.807, 3.471, 19.53], [8.608, 7.83, 17.716], [6.044, 1.201, 16.151], [6.024, 5.198, 22.186], [0.691, 9.049, 19.585], [9.528, 1.381, 23.705], [4.41, -0.015, 18.07], [7.775, 7.785, 23.284], [7.805, -0.255, 18.013], [7.78, 3.79, 21.706], [0.779, 1.065, 21.887], [0.77, 9.037, 21.698], [7.738, 5.282, 18.227], [6.027, 9.077, 23.655], [0.581, 2.386, 17.714], [4.28, 9.038, 21.7], [9.529, 3.824, 23.663], [9.619, 6.362, 18.627], [2.525, 1.378, 23.712], [5.982, 4.944, 20.09], [9.358, 0.778, 16.177], [4.27, 3.788, 21.706], [4.274, 2.531, 23.287], [7.852, 2.385, 17.788], [6.025, 3.824, 23.657], [4.187, 3.64, 19.647], [7.766, 3.673, 19.49], [9.558, 1.081, 18.175], [9.491, 7.698, 20.091], [7.773, 6.314, 21.894], [9.526, -0.054, 22.179], [6.024, 1.384, 23.708], [0.775, 7.781, 23.283], [6.024, -0.052, 22.18], [2.527, 6.632, 23.715], [9.524, 9.075, 23.654], [7.776, 1.065, 21.892], [5.708, 7.18, 16.695], [0.997, 7.39, 18.528], [0.777, 2.53, 23.285], [0.775, 3.786, 21.704], [5.857, 2.523, 19.365], [2.096, 6.061, 16.156], [6.185, 5.792, 14.64], [0.711, 3.907, 16.053], [8.578, 5.616, 13.541], [8.486, 6.443, 11.532], [5.135, -0.265, 14.507], [8.91, 9.139, 15.723], [2.455, 4.984, 20.005], [0.123, 0.129, 12.407], [6.914, 3.363, 14.225], [2.524, 9.834, 20.034], [7.792, 0.52, 13.999], [3.036, 3.318, 13.44], [2.423, 0.87, 16.966], [2.78, 6.093, 13.084], [8.085, 10.353, 11.915], [4.572, 7.907, 14.4], [2.448, 7.752, 14.768], [3.048, 9.828, 15.466]]}, "notes_on_the_results": {"known_limit": "Where our DFT code holds a lanthanide's 4f shell in the core, it uses pslibrary's PAW files with an added f projector. That projector was set by agreement with VASP, so a repeat in VASP isn't wholly independent. "}, "run_times": ["melt and quench of 2 cells with the learned potential PET-MAD, 64 runs (164 atoms): 3,372 to 6,911 s each on 4 vCPUs (AMD EPYC).", "r²SCAN relaxation in our DFT code, 128 runs (164 atoms): 130 to 1,704 s each on 16 vCPUs (AMD EPYC, Intel Xeon).", "HSE06 single point in our DFT code, 4 runs (164 atoms): 450 to 790 s each on 16 vCPUs (AMD EPYC)."]}